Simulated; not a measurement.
{"formula": "AcAg2F6", "space_group": "C2/m", "property": "magnetic ground state among collinear orders", "method": {"name": "r²SCAN", "program": "dft", "known_error": "On oxides and halides that come out as metals without a U in our tests, it told rightly whether a magnet has a net moment or is an antiferromagnet in 25 of 44, and gave moments to 32 of 38 that have no magnetic order."}, "notes": ["The moments are spins alone, and a site's is that within a sphere whose radius is about 0.4 of its atom's shortest bond.", "A label such as F1 counts that element's sites, in the structure's order.", "The values with spin–orbit coupling rest on a further run, with no atom moved and the spins started along c. All the others leave it out.", "Without a U, r²SCAN can turn an insulating oxide or halide with moments into a metal.", "r²SCAN can give a metal moments that are too large, or that the real one lacks, and can choose the wrong order."], "caution": "Some of these results are doubtful; see the notes after them.", "values": {"magnetic_order": "ferromagnetic", "kind_of_order_is_decided_in_this_method": true, "net_moment_μB_per_formula_unit": 1.0, "magnetisation_T": 0.083, "site_moments_μB": {"Ag": 0.31, "F1": 0.07, "F2": 0.04, "F3": 0.06}, "spin_polarisation_at_fermi_level_percent": -100, "whole_band_gap_of_the_insulating_spin_eV": 3.31, "with_spin_orbit": {"sizes_of_spin_moments_μB": {"Ag": 0.31}, "net_spin_moment_μB_per_formula_unit": 0.99}, "without_it_on_the_same_k_points": {"sizes_of_spin_moments_μB": {"Ag": 0.31}, "net_spin_moment_μB_per_formula_unit": 1.0}, "list_of_orders": [{"order": "parallel spins", "energy_meV_per_magnetic_atom": 0}, {"order": "spins opposed in none of the Ag–Ag pairs at 2.94 Å, all at 3.59 Å, none at 4.57 Å, all at 4.61 Å, half at 6.72 Å and none at 7.27 Å", "energy_meV_per_magnetic_atom": 7.2}, {"order": "spins opposed in none of the Ag–Ag pairs at 2.94 Å, none at 3.59 Å, none at 4.57 Å, none at 4.61 Å, all at 6.72 Å and all at 7.27 Å", "energy_meV_per_magnetic_atom": 8.4}, {"order": "spins opposed in none of the Ag–Ag pairs at 2.94 Å, all at 3.59 Å, none at 4.57 Å, all at 4.61 Å, half at 6.72 Å and all at 7.27 Å", "energy_meV_per_magnetic_atom": 8.4}, {"order": "spins opposed in half of the Ag–Ag pairs at 2.94 Å, half at 3.59 Å, all at 4.57 Å, all at 4.61 Å, none at 6.72 Å and half at 7.27 Å", "energy_meV_per_magnetic_atom": 17.9}]}, "structure": {"cell": {"a": 13.805, "b": 4.573, "c": 4.615, "beta": 104.61}, "sites": [["Ag", "4i", 0.2517, 0, 0.7008], ["Ac", "2a", 0, 0, 0], ["F", "4i", 0.0918, 0, 0.5754], ["F", "4i", 0.2005, 0, 0.1519], ["F", "4i", 0.4118, 0, 0.8511]], "relaxed_in": "r²SCAN", "starting_structure": "a calculated one from the Alexandria database"}, "ground_state": {"method": "r²SCAN", "program": "dft", "energy_above_hull_meV_per_atom": 66}, "notes_on_the_results": {"notes": ["By their coarse meshes of k-points, the list's energies can be several meV off.", "The polarisation is averaged over about 0.1 eV, and is negative since it favours the minority spin.", "The pairs that F bridges at over 140° are Ag–F–Ag at 4.57 Å (141°) and 4.61 Å (147°).", "This is the lowest state found from 14 collinear starts. The list's distances and energies, per Ag, are from rougher runs with fewer k-points, on the structure relaxed from parallel spins. With the two compared states relaxed and with the full k-points, the best other state lies 6.9 meV per Ag higher. The list leaves out further states, from +14.6 up.", "It is a half-metal, with its gap in the majority spin."]}}